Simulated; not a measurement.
{"formula": "MgSiP2", "space_group": "I-42d", "property": "phonon-limited carrier mobility", "of": {"carriers": "electrons"}, "method": {"name": "Iterated Boltzmann equation with all phonons and electron–phonon matrix elements in PBEsol at the structure given, dipoles and quadrupoles included, on bands that our own script fitted to HSE06's, without spin–orbit coupling", "program": "ABINIT 10.8.3, and our DFT code for HSE06's bands", "known_error": "It leaves out defects, dopants and two-phonon scattering, and in our tests on ten mobilities it gave 0.7 to 3.2 times the measured value, and typically 1.7 times."}, "notes": ["The conductivity mass is the harmonic mean over three axes.", "Values without an axis are means over directions.", "The acoustic phonons' share is that of the resistivity's mean over directions, on the coarser mesh of wavevectors.", "The remaining notes are on the crystal's structure and ground state.", "The gap in r²SCAN is typically 20 to 30% too narrow, by our tests."], "structure": {"cell": {"a": 5.721, "c": 10.195}, "sites": [["Mg", "4a", 0, 0, 0], ["Si", "4b", 0, 0, 0.5], ["P", "8d", 0.2927, 0.25, 0.125]], "relaxed_in": "r²SCAN", "starting_structure": "a calculated one from the Open Quantum Materials Database"}, "values": {"drift_mobility_300K_cm2_per_V_s": 510, "drift_mobility_by_axis_300K_cm2_per_V_s": {"a": 540, "c": 450}, "weighted_mobility_300K_cm2_per_V_s": 100, "diffusion_coefficient_300K_cm2_per_s": 13, "momentum_relaxation_time_300K_fs": 100, "acoustic_branches_share_of_resistance_to_nearest_5_percent": 20, "conductivity_mass_300K_in_electron_masses": 0.36, "conductivity_mass_by_axis_300K_in_electron_masses": {"a": 0.34, "c": 0.38}, "density_of_states_mass_of_all_valleys_300K_in_electron_masses": 0.34, "effective_density_of_states_300K_1e19_per_cm3": 0.5, "modelled_seebeck_coefficient_at_1e18_per_cm3_300K_microvolt_per_K": -310, "modelled_highest_power_factor_300K_microwatt_per_cm_K2": 11, "electronic_permittivity": 7.7, "static_permittivity": 10.3, "highest_phonon_energy_meV": 64}, "ground_state": {"method": "r²SCAN", "program": "our DFT code", "energy_above_hull_meV_per_atom": 0, "magnetic_order": "none"}, "notes_on_the_results": {"notes": ["The electrons lie in one valley at Γ. The band's next minimum is 0.40 eV further from the gap, in four valleys near k = (0.19, 0, 1) in the cell's reciprocal vectors. The valleys' places and number are PBEsol's.", "The permittivities are PBEsol's, with its gap widened by 0.78 eV, as much as HSE06 widens it between PBEsol's edges. 1/ε∞ − 1/ε₀, together with the polar phonons' energy, sets how strongly those of long wavelength scatter. At shorter wavelengths the scattering keeps more of PBEsol's own screening.", "The Seebeck coefficient and the power factor are from a model with these carriers alone, in which the conductivity is a power of the energy, fitted to the Boltzmann equation's solution. The power factor is the highest within the doping that the model covers, at about 5 × 10¹⁸ per cm³. The model leaves out scattering by dopants, screening by their carriers, and phonon drag. In our tests on 19 samples of seven crystals, within the doping that it covers, it gave 0.3 to 1.4 times the measured Seebeck coefficients, and typically 0.8 times. It gave 1.2 to 6 times four measured power factors.", "With PBEsol's own bands (conductivity mass 0.37 mₑ) and electronic permittivity (8.9), the mobility would be about 1.2 times as high. With a third as many wavevectors for the carriers, the mobility changes by under 2%. That is for the mean. The coarser mesh gives 540 in the basal plane and 470 along c."]}, "run_times": {"this_property": ["ABINIT, PBEsol search for band valleys with its ground state (8 atoms): 3.4 min on 32 vCPUs (Intel Xeon).", "ABINIT, PBEsol DFPT electron–phonon coupling with its ground state and iterative Boltzmann mobilities (8 atoms, 3×3×3 q-mesh, k-meshes up to 52×52×52 near the band edge): 28 min on 60 vCPUs (AMD EPYC)."]}}